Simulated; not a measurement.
{"formula": "RhF3", "space_group": "R-3c", "property": "surface energy and band edges", "of": {"face": "(1 0 -1 1)", "termination": "half a plane of Rh, with F at 0.34 Å beneath it as cut"}, "method": {"name": "r²SCAN on a slab, with HSE06 for the band edges that are marked so", "program": "dft", "known_error": "In our tests on ten faces, ionisation energies were on average 0.4 eV off in HSE06 and 0.8 in r²SCAN, and up to 1.1 and 1.7 too low (MgO), and seven faces' affinities 0.3 and 0.4 eV off on average, and up to 0.9 and 1.2; the surface energy is untested."}, "notes": ["The band edges are the crystal's own, and leave out the face's states in the gap.", "The cut leaves half of one plane on each side, and a face that ends in a whole plane can have very different values.", "The cut breaks 12.9 Rh–F (1.98 Å) bonds per nm², for the two new faces together.", "The slab is bare and stoichiometric. A learned potential (PET-OMat) chose its cut and starting positions, from which r²SCAN relaxed it, with its middle held. A reconstruction may have been missed.", "The remaining notes are on the crystal's structure and ground state.", "In our tests on compounds of Rh, Ir, Pd, Pt or Au with oxygen or a halogen, the gap in r²SCAN was typically 30 to 50% narrower than HSE06's, which may itself be too wide."], "caution": "Some of these results are doubtful; see the notes after them.", "structure": {"cell": {"a": 4.884, "c": 13.603}, "sites": [["Rh", "6b", 0, 0, 0], ["F", "18e", 0.3344, 0, 0.25]], "relaxed_in": "r²SCAN", "starting_structure": "a measured one from the Crystallography Open Database", "slab": {"atoms": 80, "thickness_A": 20.2, "surface_cell": {"a": 5.34, "b": 8.73, "gamma": 95.7}}}, "values": {"surface_energy_J_per_m2": 1.29, "ionisation_energy_eV": 6.48, "electron_affinity_eV": 5.1, "ionisation_energy_hse06_eV": 7.65, "electron_affinity_hse06_eV": 4.5, "gap_at_face_eV": 0.61, "empty_surface_states_below_conduction_bottom_eV": 0.76, "tensile_surface_stress_averaged_over_directions_N_per_m": 0.2, "outer_atoms_move_out_from_slab_middle_A": {"Rh": -0.35}}, "ground_state": {"method": "r²SCAN", "program": "dft", "energy_above_hull_meV_per_atom": 0, "magnetic_order": "none"}, "notes_on_the_results": {"notes": ["Relaxing forms new Rh–F bonds of 2.02 Å in place of severed ones.", "It moves F atoms by up to 1.1 Å, so the values are of a face that has rearranged, and may no longer end as it was cut."]}, "run_times": {"this_property": ["The learned potential PET-OMat, first guess at the structure, which DFT may not use (8 atoms): 13 s on 4 vCPUs (AMD EPYC).", "The learned potential PET-OMat, screening and relaxations of candidate slabs, 3 runs (at most 128 atoms): from 61 s (1 face) to 9.9 min (13 faces) on 16 vCPUs, summing to 12 min.", "r²SCAN relaxation in a fixed cell, 6 runs (cell with vacuum): from 10 s (24 atoms, 12 k-points, 5 steps) to 71 s (80 atoms, 15 k-points, 4 steps) on 16 vCPUs (AMD EPYC), summing to 3.6 min.", "r²SCAN single point, 9 runs: from 10 s (16 atoms, 216 k-points) to 89 s (80 atoms, 24 k-points, cell with vacuum) on 16 vCPUs (AMD EPYC), summing to 4.9 min.", "r²SCAN single point, 3 runs: from 12 s (8 atoms, 432 k-points) to 16 s (8 atoms, 360 k-points) on 4 vCPUs (AMD EPYC), summing to 41 s.", "r²SCAN single point with band energies, 3 runs (cell with vacuum): from 48 s (40 atoms, 36 k-points, bands at 38 k-points) to 2.2 min (80 atoms, 24 k-points, bands at 29 k-points) on 16 vCPUs (AMD EPYC), summing to 4.7 min.", "r²SCAN single point with band energies, 2 runs (8 atoms, bands at 1 k-point): 5 s (108 k-points) and 6 s (196 k-points) on 4 vCPUs (AMD EPYC).", "HSE06 single point with band energies (8 atoms, 196 k-points, bands at 3 k-points): 21 s on 16 vCPUs (AMD EPYC).", "HSE06 single point, 3 runs (cell with vacuum): from 46 s (24 atoms, 12 k-points) to 4.0 min (64 atoms, 8 k-points) on 16 vCPUs (AMD EPYC), summing to 6.3 min.", "Together these used 8.6 vCPU-hours.", "These runs were for 3 cuts of its faces together."]}}